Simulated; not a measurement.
{"formula": "HfZrSi", "space_group": "P-62m", "property": "plasma frequency and Fermi velocity", "method": {"name": "r²SCAN", "program": "The DFT code and BoltzTraP2 26.3.1", "known_error": "In our tests on 28 metals, its plasma frequencies missed the measured ones by 13% in the median and were mostly too high, most of all in the magnets Fe and FeSn, at 1.7 and 2.6 times the measured."}, "notes": ["BoltzTraP2 interpolated the bands from 120 irreducible k-points. The sums over the Fermi surface are at 300 K, without spin–orbit coupling. The plasma frequency is Drude's, unscreened. All electrons are taken to have one mean free path λ, which isn't calculated. Correlations that make electrons heavier are left out."], "values": {"plasma_frequency_eV": 2.85, "rms_fermi_velocity_1e5_m_per_s": 3.94, "resistivity_times_mean_free_path_1e-16_ohm_m2": 24.5, "lowest_plasma_frequency_eV": 1.78, "highest_plasma_frequency_eV": 4.24, "resistivity_times_mean_free_path_along_best_axis_1e-16_ohm_m2": 10.9, "resistivity_times_mean_free_path_along_worst_axis_1e-16_ohm_m2": 65.6}, "structure": {"cell": {"a": 7.305, "c": 3.761}, "sites": [["Hf", "3f", 0.2542, 0, 0], ["Zr", "3g", 0.5947, 0, 0.5], ["Si", "1b", 0, 0, 0.5], ["Si", "2c", "1/3", "2/3", 0]], "relaxed_in": "r²SCAN", "starting_structure": "a calculated one from the Alexandria database"}, "ground_state": {"method": "r²SCAN", "program": "dft", "energy_above_hull_meV_per_atom": 25, "magnetic_order": "none"}, "notes_on_the_results": {"notes": ["The plasma frequency is 1.78 eV in the ab plane and 4.24 along c, with a root mean square of 2.85. On their own k-mesh, these sums have 0.39 states per eV and atom at the Fermi level.", "The resistivity times λ is 65.6 × 10⁻¹⁶ Ω m² in the ab plane and 10.9 along c, with a harmonic mean of 24.5.", "The remaining notes are on the crystal's structure and ground state.", "Another structure of this formula, one from Alexandria in space group Fmmm, lies 22 meV per atom below the crystal."]}, "run_times": {"this_property": ["r²SCAN single point with band energies (9 atoms, 396 k-points, bands at 56 k-points): 26 s on 4 vCPUs (Intel Xeon).", "r²SCAN single point with band energies, 2 runs (9 atoms, 396 k-points): 8 s (bands at 120 k-points) and 19 s (bands at 320 k-points) on 16 vCPUs (AMD EPYC).", "BoltzTraP2, band interpolation and Boltzmann transport, 2 runs (9 atoms, 5 bands): 4 s (56 irreducible k-points) and 4 s (120 irreducible k-points) on 4 vCPUs (AMD EPYC).", "Together these used 9.5 vCPU-minutes."]}}